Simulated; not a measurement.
{"formula": "CoSi2", "space_group": "Fm-3m", "property": "an error bar on a formation energy", "method": {"name": "BEEF-vdW's ensemble, starting from the crystal as relaxed in r²SCAN", "program": "VASP 6.6.1", "settings": {"compare": "elements"}, "run_in": "BEEF-vdW", "as_run": ["Energies in BEEF-vdW, by VASP. Each spread is one standard deviation over its ensemble of functionals, with the structures and densities held.", "The crystal was relaxed again in BEEF-vdW, without spin, as its ground state had no moments, and its volume grew by 2.6%."], "by_quantity": ["formation energy: BEEF-vdW, with its ensemble's spread"], "in_general": "The crystal, its elements and competing phases are relaxed in BEEF-vdW, a trained functional with an ensemble of variants (Wellendorff et al., 2012). Of our 124 nonmagnetic compounds, 65% had a measured enthalpy within one spread. BEEF-vdW's formation enthalpies were 0.18 eV per atom too shallow for insulators, 0.12 for carbides, nitrides and borides, and about right for intermetallics. The spread misses errors that all variants share, as in NiO. VASP gives the energies, their parts, forces and stresses, and ASE makes the ensemble's members from the parts. Our own scripts step the structures to their minima, take differences between phases, and work out the members' spread and shares."}, "notes": ["Energies in BEEF-vdW, by VASP. Each spread is one standard deviation over its ensemble of functionals, with the structures and densities held.", "It wasn't set against any competing phase."], "values": {"formation_energy_in_BEEF-vdW_in_eV_per_atom": -0.388, "spread_of_the_formation_energy_over_BEEF-vdW's_ensemble_in_eV_per_atom": 0.15}, "structure": {"cell": {"a": 5.315}, "sites": [["Co", "4a", 0, 0, 0], ["Si", "8c", 0.25, 0.25, 0.25]], "relaxed_in": "r²SCAN", "starting_structure": "a measured one from the Crystallography Open Database"}, "notes_on_the_results": {"notes": ["The crystal was relaxed again in BEEF-vdW, without spin, as its ground state had no moments, and its volume grew by 2.6%.", "Formation energy: −0.388 eV per atom, with a spread of 0.150, from ferromagnetic hcp Co (space group P6_3/mmc) and Si (space group Fd-3m)."], "on_the_method": {"uncertainty_of_the_calculation": {"formation energy": "0.15 eV per atom"}}}, "run_times": {"this_calculation": ["VASP, BEEF-vdW single point (3 atoms, 5×5×5 k-mesh, light settings): 10 s on 16 vCPUs (AMD EPYC).", "The learned potential PET-OMat, finite-difference Hessian to precondition DFT's relaxation, 2 runs (3 atoms): 8 to 9 s each on 4 vCPUs (AMD EPYC).", "VASP, BEEF-vdW relaxation, 2 runs (3 atoms, 3 steps): 30 s (8×8×8 k-mesh) and 65 s (14×14×14 k-mesh) on 16 vCPUs.", "VASP, BEEF-vdW single point with its error ensemble, 3 runs: from 21 s (3 atoms, 14×14×14 k-mesh) to 63 s (2 atoms, 5,733 k-points, spin-polarised) on 16 vCPUs (AMD EPYC), summing to 1.8 min.", "Together these used 58 vCPU-minutes."]}}